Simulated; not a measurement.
{"formula": "Sr5Sb3F", "space_group": "I4/mcm", "property": "relaxed structure and formation energy", "method": {"name": "r²SCAN+rVV10", "program": "dft", "known_error": "On compounds with a large volume per atom in our tests, it missed measured formation enthalpies by 0.06 eV per atom and volumes by 1.7% on average. Its competing phases and elements may have used one too. Put on one zero, their energies agreed within 0.13 meV per atom in nine of ten, but about one magnetic run in fifty ended in another state."}, "notes": ["A learned potential took the relaxation's first steps, and DFT finished it. No distortion of lower symmetry was looked for, except any that an order of spins or orbitals brings, so the crystal may be unstable against one.", "The values with spin–orbit coupling rest on a further run, with no atom moved. All the others leave it out.", "The hull is built from a list of measured and predicted phases of these elements, in the same method. Most of those were relaxed by a learned potential and then loosely by DFT, which in a few left the potential's cell as it was.", "A label such as Sr1 counts that element's sites, in the structure's order.", "The formation energy is relative to fcc Sr (ferromagnetic in r²SCAN+rVV10, unlike the real metal; the moments lower it by about 8 meV per atom), rhombohedral Sb and F₂ molecules.", "Our list of phases has no other structure of this formula, so none was compared.", "Without spin–orbit coupling, a narrow gap in r²SCAN+rVV10 of a compound of Sb, Te, Hg or Tl can be too wide as well as too narrow.", "With spin–orbit coupling a gap in r²SCAN+rVV10 is usually too narrow, so it needn't be nearer the real one than the gap without."], "values": {"formation_energy_eV_per_atom": -1.79, "energy_above_hull_meV_per_atom": 0, "cohesive_energy_eV_per_atom": 3.9, "band_gap_eV": 0.96, "gap_is_direct": false, "least_direct_gap_eV": 1.12, "density_g_per_cm3": 4.69, "volume_Å3_per_atom": 32.36, "magnetic_order": "none", "formation_energy_with_spin_orbit_eV_per_atom": -1.79, "band_gap_with_spin_orbit_eV": 0.79, "least_direct_gap_with_spin_orbit_eV": 0.96, "dimensions_of_bonding": 3, "is_polar": false, "nearest_neighbours_Å": {"Sr–F": 2.47, "Sr–Sb": 3.22}, "neighbours": {"Sr1": "6 Sb (4 at 3.38 and 2 at 3.65 Å) and 8 Sr at 3.98 Å", "Sr2": "1 F at 2.47 Å, 5 Sb (1 at 3.22, 2 at 3.41 and 2 at 3.75 Å) and 7 Sr at 3.78 to 4.15 Å", "Sb1": "10 Sr (2 at 3.65 and 8 at 3.75 Å)", "Sb2": "8 Sr (2 at 3.22, 2 at 3.38 and 4 at 3.41 Å)", "F": "4 Sr at 2.47 Å [FSr₄ tetrahedron, angles 100 to 114°]"}, "shortest_distances_of_other_pairs_Å": {"Sb–Sb": 3.91}, "lowest_mixture_of_other_formulas": [{"formula": "Sr3Sb2", "space_group": "Pnma", "share_of_atoms": 0.833, "formation_energy_eV_per_atom": -1.257, "structure_is_by_analogy": true}, {"formula": "SrF2", "space_group": "Fm-3m", "share_of_atoms": 0.167, "formation_energy_eV_per_atom": -4.284, "structure_is_from": "the Materials Project"}], "energy_above_that_mixture_meV_per_atom": -29}, "structure": {"cell": {"a": 8.93, "c": 14.608}, "sites": [["Sr", "4c", 0, 0, 0], ["Sr", "16l", 0.1497, 0.6497, 0.1412], ["Sb", "4a", 0, 0, 0.25], ["Sb", "8h", 0.3454, 0.8454, 0], ["F", "4b", 0, 0.5, 0.25]], "relaxed_in": "r²SCAN+rVV10", "before_relaxation": {"source": "a guess, made by putting other elements into another crystal's structure, and relaxing or resizing it with learned potentials", "space_group": "I4/mcm", "cell": {"a": 8.981, "c": 14.625}, "sites": [["Sr", "4c", 0, 0, 0], ["Sr", "16l", 0.1484, 0.6484, 0.1406], ["Sb", "4a", 0, 0, 0.25], ["Sb", "8h", 0.3449, 0.8449, 0], ["F", "4b", 0, 0.5, 0.25]]}}, "notes_on_the_results": {"notes": ["The relaxed crystal is itself among the listed phases, one built by analogy with a form of Sr₅Pb₃F.", "No moments survive from a start with parallel spins.", "The band gap is indirect, from Γ to the zone-boundary point k = (0.5, 0.5, 0). The least direct gap lies at Γ. Here k is in the reciprocal axes of the conventional cell."]}, "run_times": {"relaxation_and_ground_state": ["The learned potential PET-MAD, first guess at the structure, which DFT may not use (18 atoms): 9 s on 4 vCPUs (Intel Xeon).", "r²SCAN+rVV10 single point, 3 runs (18 atoms): from 15 s (3×3×3 k-mesh) to 24 s (75 k-points) on 4 vCPUs (AMD EPYC), summing to 62 s.", "r²SCAN+rVV10 relaxation, 2 runs (18 atoms): 9 s (16 k-points, 5 steps) and 10 s (32 k-points, 2 steps) on 16 vCPUs (AMD EPYC).", "r²SCAN+rVV10 single point with band energies, 2 runs (18 atoms, 75 k-points): 12 s (bands at 26 k-points) and 15 s (bands at 42 k-points) on 16 vCPUs (AMD EPYC).", "r²SCAN+rVV10+SOC single point with band energies, 2 runs (18 atoms, 3×3×3 k-mesh): 22 s (bands at 6 k-points) and 28 s (with a search for the band edges over many further k-points) on 16 vCPUs (AMD EPYC).", "Together these used 30 vCPU-minutes."]}}